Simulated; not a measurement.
{"formula": "Sb2Te3", "space_group": "C2/m", "property": "orbital make-up of the electronic states", "method": {"name": "r²SCAN+rVV10, with Löwdin's projections of the states", "program": "our DFT code", "known_error": "In our tests on 61 crystals, our DFT code and VASP agreed within 0.05 eV on a centre and 1 point on a share nine times in ten, but another choice of orbitals often changes a share by 10 to 60% of itself, and typically moves a centre by 0.1 eV, or by 0.3 for an early metal's d and 0.7 for a metal's p."}, "notes": ["Our DFT code projects the states on free atoms' orbitals, made orthogonal by Löwdin's method, and our own script averages over energy, so counts and shares are approximate.", "A shell's centre is the mean energy of the middle 80% of its filled states, over all its element's atoms, and its marks are the means around their 10% and 90% points. Its count includes its share of the bonds, so a formally empty shell has one too.", "Energies are from the Fermi level, and states are counted down to −17 eV. A shell may have gaps between its marks, so its centre is a mean and needn't be a level. Weight in a distant band can pull a mark far out, and the centre too.", "Densities of states are of both spins, and are converged to about 5%, except beside narrow peaks and in dips. Those at the Fermi level are averaged over about 0.1 eV, so beside a steep edge they take in its tail.", "The rest of the states lies in shells that aren't named, such as most elements' outer s, or in no orbital, as between the atoms.", "These states are calculated without spin–orbit coupling, which would split Sb 5p and Te 5p."], "caution": "The crystal's structure or ground state is in some doubt; see the notes after the results.", "structure": {"cell": {"a": 23.484, "b": 4.287, "c": 6.31, "beta": 90.14}, "sites": [["Sb", "4i", 0.0019, 0, 0.25], ["Sb", "4i", 0.2037, 0, 0.2498], ["Te", "4i", 0.2059, 0, 0.7501], ["Te", "4i", 0.395, 0, 0.7491], ["Te", "4i", 0.4146, 0, 0.2492]], "relaxed_in": "r²SCAN+rVV10", "starting_structure": "a calculated one from the Alexandria database"}, "values": {"filled_shells": {"Sb 5s": {"electrons_per_atom": 1.9, "centre_eV": -9.28, "lower_mark_eV": -12.5, "upper_mark_eV": -3.1}, "Sb 5p": {"electrons_per_atom": 2.9, "centre_eV": -3.82, "lower_mark_eV": null, "upper_mark_eV": -1.2}, "Te 5s": {"electrons_per_atom": 1.9, "centre_eV": -11.64, "lower_mark_eV": -13.1, "upper_mark_eV": -6.9}, "Te 5p": {"electrons_per_atom": 4.2, "centre_eV": -3.27, "lower_mark_eV": -6.6, "upper_mark_eV": -1.0}}, "states_at_the_fermi_level_per_eV_per_atom": 0.28, "mean_states_per_eV_per_atom_in_ranges_from_the_fermi_level": {"−1.5 to 0 eV": 0.44, "−0.3 to 0 eV": 0.24, "0 to 0.3 eV": 0.3, "0 to 1.5 eV": 0.58}, "shares_at_the_fermi_level_percent": {"Te 5p": 46, "Sb 5p": 42, "Te 5s": 5, "Sb 5s": 4, "the rest": 3}, "states_at_the_fermi_level_per_eV_per_atom_of_its_element": {"Sb 5s": 0.028, "Sb 5p": 0.29, "Te 5s": 0.022, "Te 5p": 0.21}}, "ground_state": {"method": "r²SCAN+rVV10", "program": "our DFT code", "energy_above_hull_meV_per_atom": 78, "magnetic_order": "none"}, "notes_on_the_results": {"notes": ["Part of Sb 5p lies far down, among the s bands, which pull its lower mark down to −9.0 eV, so that isn't given as a value.", "Within 1.5 eV of the Fermi level the density of states, per eV and atom and averaged over about 0.1 eV, is highest (0.78) at +1.35 eV. Within 1.5 eV of the Fermi level it is lowest (0.22) at −0.10 eV.", "The remaining notes are on the crystal's structure and ground state.", "The crystal's structure is within 0.1 Å of space group Cmcm.", "Started from a learned potential's guess instead, DFT relaxes the crystal into another form, with space group C2/m and 32.12 Å³ per atom, which is 7 meV per atom lower.", "The crystal lies 78 meV per atom above another structure of this formula, a measured one (COD 9007590) in space group R-3m, whose strongest bonds, judged by their lengths, form layers."]}, "run_times": {"this_property": ["Our DFT code, r²SCAN+rVV10 single point with density of states (10 atoms, 486 k-points, 2,816-point k-mesh for the density of states): 2.1 min on 16 vCPUs (AMD EPYC)."]}}